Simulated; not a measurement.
{"formula": "SnSbF5", "space_group": "Pbcm", "property": "lattice thermal conductivity", "of": {"temperature_K": 300}, "method": {"name": "the phonons' Boltzmann equation by relaxation times, with three-phonon and isotope scattering, and wave-like tunnelling between branches, on forces from r²SCAN+rVV10", "program": "The DFT code and phono3py 4.13, with our own scripts for the force constants", "known_error": "In our tests near 300 K, some in PBEsol, crystals that were too anharmonic for this method or had imaginary modes came out at 0.3 to 4 times the measured value."}, "notes": ["The crystal is taken as perfectly ordered, and any mixing of its elements on one kind of site, as in a solid solution, would usually lower the conductivity, and greatly if their masses differ widely.", "An element's sites are numbered in the order in which the structure lists them.", "Wavevectors q are in the reciprocal axes of the conventional cell.", "The values leave out spin–orbit coupling.", "The remaining notes are on the crystal's structure and ground state.", "The gap of a halide in r²SCAN+rVV10 is typically 25 to 35% too narrow, by our tests."], "caution": "Some of these results are doubtful; see the notes after them.", "values": {"conductivity_W_per_m_K": null}, "structure": {"cell": {"a": 4.642, "b": 8.894, "c": 10.752}, "sites": [["Sn", "4c", 0.0116, 0.25, 0], ["Sb", "4d", 0.4537, 0.5211, 0.25], ["F", "4d", 0.1915, 0.693, 0.25], ["F", "8e", 0.1524, 0.0411, 0.615], ["F", "8e", 0.3649, 0.1672, 0.1094]], "relaxed_in": "r²SCAN+rVV10", "starting_structure": "a guess, made by putting other elements into another crystal's structure, and relaxing or resizing it with learned potentials"}, "ground_state": {"method": "r²SCAN+rVV10", "program": "dft", "energy_above_hull_meV_per_atom": 0, "magnetic_order": "none"}, "notes_on_the_results": {"notes": ["The conductivity isn't settled, since the fitted force constants give imaginary phonons, among them one of 1i cm⁻¹ at q = (1/2, 0, 0) (in the Brillouin zone of Pbcm), with 70% of its kinetic energy on F (32% on F3 and 31% on F2) and 26% on Sb, which may be the fit's error or a real instability.", "With the imaginary modes simply left out, phono3py gives 0.94 W/(m K) at 300 K, as a mean over directions, with principal values from 0.63 to 1.2. That is by relaxation times and tunnelling, and without four-phonon scattering. It may be far off, and counts as no value. In our test in DFT, five real crystals with modes of up to 110i cm⁻¹ came out at 0.3 to 1.9 times their measured conductivities.", "In its harmonic spectrum, by frozen waves, a mode at Γ or on the zone's boundary is too soft, beside the calculation's noise, to be sure of its frequency or that it's real.", "The remaining notes are on the crystal's structure and ground state.", "Learned potentials relaxed some other structures of this formula and put them higher, and DFT didn't calculate them, so one may still be lower."]}, "run_times": {"this_property": ["Drawing of randomly displaced supercells: 1 s on 4 vCPUs (AMD EPYC).", "r²SCAN+rVV10 single point, 54 runs: from 9 s (84 atoms, 2 k-points) to 36 s (140 atoms, 4 k-points) on 16 vCPUs, summing to 15 min.", "r²SCAN DFPT permittivity and Born charges with their ground state (28 atoms, 24 k-points, further k-points of its own for the field's response): 32 s on 16 vCPUs (AMD EPYC).", "phono3py, harmonic phonons, after a fit of force constants to given forces (28 atoms, 225 q-points): 71 s on 16 vCPUs (AMD EPYC).", "phono3py, phonon Boltzmann transport by relaxation times with three-phonon scattering, after a fit of force constants to given forces (28 atoms, 225 q-points): 3.0 min on 16 vCPUs (AMD EPYC).", "Together these used 5.4 vCPU-hours."]}}